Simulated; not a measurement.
{"formula": "Cd2PdO4", "space_group": "Pbam", "property": "electric field gradients and quadrupole couplings", "method": {"name": "r²SCAN", "program": "dft", "known_error": "In our tests on 74 crystals, 83 quadrupole couplings of various elements lay typically 10% from the measured ones, and within 25% four times in five, though small ones can be far off."}, "notes": ["The gradients are for atoms at rest. Vzz is the tensor's principal value of largest size. A coupling is the size of eQVzz/h, for the isotope's tabulated quadrupole moment Q (Stone, IAEA, INDC(NDS)-0833, 2021). A site's number counts its element's sites in the structure's order.", "The remaining notes are on the crystal's structure and ground state.", "The gap of an oxide of Zn, Cd, In or tetravalent Sn in r²SCAN is often half the real one."], "caution": "Some of these results are doubtful; see the notes after them.", "values": {"sites": {"Cd": {"Vzz_1e21_V_per_m2": -7.51, "asymmetry": 1.0}, "Pd": {"Vzz_1e21_V_per_m2": null}, "O1": {"Vzz_1e21_V_per_m2": -12.1, "asymmetry": 0.21, "Vzz_axis": "at 89° to its shortest bond (to Pd)", "isotope": "17O", "quadrupole_coupling_size_MHz": 7.48, "highest_NQR_line_MHz": 2.22}, "O2": {"Vzz_1e21_V_per_m2": 8.19, "asymmetry": 0.27, "Vzz_axis": "towards a neighbouring Pd", "isotope": "17O", "quadrupole_coupling_size_MHz": 5.07, "highest_NQR_line_MHz": 1.5}}}, "structure": {"cell": {"a": 5.56, "b": 9.743, "c": 3.12}, "sites": [["Cd", "4g", 0.0624, 0.3224, 0], ["Pd", "2b", 0, 0, 0.5], ["O", "4g", 0.224, 0.039, 0], ["O", "4h", 0.1345, 0.8093, 0.5]], "relaxed_in": "r²SCAN", "starting_structure": "a calculated one, made by putting other elements into a structure from the Materials Project or the Crystallography Open Database and relaxing it with the learned potential PET-OMat"}, "ground_state": {"method": "r²SCAN", "program": "dft", "energy_above_hull_meV_per_atom": 0, "magnetic_order": "none"}, "notes_on_the_results": {"notes": ["In 10²¹ V/m², Vzz comes out as −9.52 (asymmetry 0.02) at Pd. That isn't given as a value, since it's what is left of large parts that cancel, on which our codes have disagreed.", "By Löwdin's projections, O1's p orbital along the axis of Vzz holds 1.87 electrons, and the two across it 1.57 each on average; O2's p orbital along the axis of Vzz holds 1.56 electrons, and the two across it 1.80 each on average. These counts move charge from anions to cations, so they compare only between sites with like neighbours, and to about 0.03 electron. In our tests such counts followed large changes of a gradient, but not always those of about 10%.", "Where the asymmetry is near 1, Vzz's sign and axis say little."]}, "run_times": {"this_property": ["r²SCAN single point with electric field gradients (14 atoms, 240 k-points): 20 s on 4 vCPUs (Intel Xeon).", "r²SCAN single point (14 atoms, 240 k-points): 42 s on 4 vCPUs (Intel Xeon).", "Together these used 4.1 vCPU-minutes."]}}